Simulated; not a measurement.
{"formula": "FeNi3", "space_group": "Pm-3m", "property": "relaxed structure and ground state", "method": {"name": "LAK", "program": "VASP 6.6.1", "in_general": "The crystal is relaxed with density functional theory in VASP, a plane-wave PAW code, using LAK, a meta-GGA functional, with spin. DFT starts from a learned potential's guess (PET-MAD or PET-OMat) where that lies near the starting structure, and from the starting structure too where the guess goes far. A few collinear magnetic orders are tried wherever a moment survives, and the relaxation keeps the starting symmetry unless such an order lowers it. All this is at 0 K, for perfectly ordered crystals, without zero-point energy, spin–orbit coupling, a Hubbard U or long-range dispersion forces. VASP gives the energies, forces and stresses, and our own optimiser moves the atoms and the cell, with the stress corrected for the finite cutoff."}, "values": {"volume_Å3_per_atom": 11.56, "density_g_per_cm3": 8.33, "formation_energy_eV_per_atom": -0.139, "band_gap_eV": 0.0, "magnetic_order": "ferromagnetic", "net_spin_moment_μB_per_formula_unit": 5.69, "largest_atomic_spin_moment_μB": 3.37}, "structure": {"cell": {"a": 3.59}, "sites": [["Fe", "1a", 0, 0, 0], ["Ni", "3c", 0, 0.5, 0.5]], "relaxed_in": "LAK", "starting_structure": "a measured one from the Crystallography Open Database", "before_relaxation": {"space_group": "Pm-3m", "cell": {"a": 3.545}, "sites": [["Fe", "1a", 0, 0, 0], ["Ni", "3c", 0, 0.5, 0.5]]}}, "measured": ["Measured at an unlisted temperature: a = 3.545 Å (Ahmed and Bevan, Mineralogical Magazine, 1981; COD 9013941). The relaxed volume is 3.9% larger."], "notes_on_the_results": {"notes": ["Relaxed FeNi₃: space group Pm-3m, 4 atoms in the primitive cell, 11.56 Å³ per atom, 8.33 g/cm³", "Neighbours: Fe has 12 Ni at 2.54 Å [cuboctahedron]. Ni has 4 Fe at 2.54 Å and 8 Ni at 2.54 Å [cuboctahedron]. The shortest Fe–Fe distance is 3.59 Å.", "Formation energy: −0.139 eV per atom, from ferromagnetic bcc Fe (space group Im-3m) and ferromagnetic fcc Ni (space group Fm-3m).", "Magnetism: ferromagnetic, with a net moment of 5.69 μB per formula unit (μ₀M = 1.433 T). The moments within atomic spheres, whose radii are about 0.4 of each atom's shortest bond and so grow with it, are Fe 3.37, Ni 0.97 μB.", "This is the lowest state found from seven collinear starts. On the structure relaxed from parallel spins, rougher runs with fewer k-points give the states these energies in meV per Fe or Ni atom, by the share of Fe–Fe pairs that are opposed: parallel, 0; 1/6 at 3.59 Å, +91; 1/3 at 3.59 Å, +177; all at 3.59 Å, +188. With each relaxed and with the full k-points, the best other state of short period lies 179 meV per Fe or Ni atom higher. An order that turns over less often, as with two layers up and two down, or unevenly, as with one spin in four, lies closer to parallel spins, at +91 meV per Fe or Ni atom in the rougher runs, but isn't counted as the best other state. The list leaves out further states, from +208 up.", "Band gap (LAK): none, so it is a metal. The density of states at the Fermi level, averaged over about 0.1 eV, is 0.42 per eV per atom. Its spin polarisation is 43%, in favour of the minority spin."]}, "run_times": {"this_calculation": ["VASP, LAK single point, 10 runs (light settings): from 49 s (4 atoms, 108 k-points, spin-polarised) to 7.0 min (8 atoms, 432 k-points, spin-polarised) on 4 vCPUs, summing to 26 min.", "VASP, LAK single point, 2 runs (spin-polarised): 9.2 min (8 atoms, 486 k-points) and 17 min (16 atoms, 256 k-points, light settings) on 16 vCPUs.", "The learned potential PET-OMat, finite-difference Hessian to precondition DFT's relaxation, 4 runs: from 4 s (8 atoms) to 5 s (4 atoms) on 4 vCPUs (AMD EPYC), summing to 18 s.", "VASP, LAK relaxation (4 atoms, 500 k-points, spin-polarised, 4 steps): 6.5 min on 4 vCPUs (AMD EPYC).", "VASP, LAK relaxation, 3 runs (spin-polarised): from 6.9 min (4 atoms, 2,916 k-points, 3 steps) to 13 min (8 atoms, 486 k-points, 3 steps) on 16 vCPUs, summing to 30 min.", "VASP, LAK single point with band energies (4 atoms, 2,916 k-points, bands at 118 k-points, spin-polarised): 5.5 min on 16 vCPUs (AMD EPYC).", "Together these used 19 vCPU-hours."]}}